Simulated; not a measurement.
{"series": "Wet etching of Si(CH₃)(OH)₂–OSi(OH)₃, with 3 further water molecules", "what_changes": "the etchant", "about": "These values are gathered from the members' own records, and the series may have further members that aren't given here. A pair of members is compared in the methods that have both. The methods disagree on it if two put it in opposite orders, each by more than any stated margin, and it's otherwise too close to tell if one is within that margin. Signs are counted likewise. A percentage is null where the mean size is within the margin. Agreement between methods doesn't show that they're right.", "quantities": [{"quantity": "the free-energy barrier at 25 °C, in kJ/mol, as the largest rise from the separate reactants, their complex or an intermediate", "methods_and_checks": ["Each cluster is a free molecule, whose name gives the bond that breaks after a dash, or as atoms 1 and 2 of its SMILES, and one step's rate isn't a film's etch rate. The functionals' values are def2-TZVPD single points by PySCF 2.15.1, in SMD water unless another continuum is named, on B3LYP-D4's structures, which a learned potential proposed, and with B3LYP-D4's vibrations. Any CCSD(T) is Psi4 1.11's DLPNO, with MP2's correction to the basis limit and ωB97M-V's solvation. The separate reactants are the cluster alone, and the etchant with its waters, each at 1 mol/L but for water, which is pure. Every method's barrier is along the path whose top is the lowest found by ωB97M-V, though it may start from a minimum beside that path, and every method's highest free energy is on that same path, which needn't be the lowest by the other methods. These calculations missed their check against measurements. ωB97M-V's barriers are 13 kJ/mol (17%) off on average for molecules in water, and order 49 of 53 clearly different pairs rightly, but its differences are about as far off as the measured ones are large. Against films' etch rates it's 27 kJ/mol (30%) off for Si, Ge and their compounds, and 44 (54%) too low for metals' oxides. It orders only 24 of 35 clear pairs of films rightly, and wrongly makes nitride faster than silica in dilute HF, and Ge slower than Si in H₂O₂.", {"for": ["OH⁻", "H₃O⁺ (hydrolysis)", "water, helped by H₃PO₄", "water, helped by NH₃", "OH⁻ with N(CH₃)₄⁺"], "about": "Water's own path also runs in such a bath, so a barrier above water's doesn't mean that this etchant slows the step."}, {"for": ["H₃O⁺ (hydrolysis)"], "about": "H₃O⁺ has to stay beside the bond, and one of its own few waters attacks, so its barrier is probably higher than in a bath. "}, {"for": ["two HF", "HF with H₃O⁺", "F⁻ with NH₄⁺", "HF₂⁻ with NH₄⁺", "HF with HCl", "HF with H₃PO₄", "H₃PO₄ with H₃O⁺", "OH⁻ with N(CH₃)₄⁺"], "about": "The etchant's parts start together, and the cost of bringing them together from a dilute bath is left out."}], "members": [{"member": "water", "note": "Associative.", "ωB97M-V": 101.6, "PBE0-D3(BJ)": 99.4, "r²SCAN-D4": 93.5, "LC-ωPBE-D3(BJ)": 102.0, "ωB97M-V in C-PCM": 106.7}, {"member": "OH⁻", "note": "Associative.", "ωB97M-V": 58.9, "PBE0-D3(BJ)": 65.5, "r²SCAN-D4": 62.9, "LC-ωPBE-D3(BJ)": 58.3, "ωB97M-V in C-PCM": 61.3}, {"member": "H₃O⁺ (hydrolysis)", "note": "Associative.", "PBE0-D3(BJ)": 100.1, "r²SCAN-D4": 97.1, "LC-ωPBE-D3(BJ)": 102.7, "ωB97M-V in C-PCM": 98.8}, {"member": "HF", "note": "Associative.", "ωB97M-V": 75.2, "PBE0-D3(BJ)": 71.7, "r²SCAN-D4": 64.4, "LC-ωPBE-D3(BJ)": 76.5, "ωB97M-V in C-PCM": 79.9}, {"member": "F⁻", "note": "Associative.", "ωB97M-V": 59.8, "PBE0-D3(BJ)": 67.9, "r²SCAN-D4": 63.4, "LC-ωPBE-D3(BJ)": 70.6, "ωB97M-V in C-PCM": 62.1}, {"member": "HF₂⁻", "note": "Associative.", "ωB97M-V": 54.7, "PBE0-D3(BJ)": 56.0, "r²SCAN-D4": 53.1, "LC-ωPBE-D3(BJ)": 63.8, "ωB97M-V in C-PCM": 52.1}, {"member": "two HF", "note": "Associative. Its zero leaves out the coming together of HF and HF from a dilute bath, whose free energy is +4 kJ/mol by ωB97M-V at 1 mol/L, from three waters round each.", "ωB97M-V": 66.7, "PBE0-D3(BJ)": 68.7, "r²SCAN-D4": 62.9, "LC-ωPBE-D3(BJ)": 70.1, "ωB97M-V in C-PCM": 72.1}, {"member": "H₂F₃⁻", "note": "Associative.", "ωB97M-V": 61.4, "PBE0-D3(BJ)": 66.5, "r²SCAN-D4": 61.8, "LC-ωPBE-D3(BJ)": 67.1, "ωB97M-V in C-PCM": 68.1}, {"member": "HF with H₃O⁺", "note": "Associative. Its zero leaves out the coming together of HF and H₃O⁺ from a dilute bath, whose free energy is +21 kJ/mol by ωB97M-V at 1 mol/L, from three waters round each.", "ωB97M-V": 53.9, "PBE0-D3(BJ)": 57.3, "r²SCAN-D4": 52.4, "LC-ωPBE-D3(BJ)": 60.6, "ωB97M-V in C-PCM": 49.2}, {"member": "F⁻ with NH₄⁺", "note": "Associative. Its zero leaves out the coming together of F⁻ and NH₄⁺ from a dilute bath, whose free energy is −6 kJ/mol by ωB97M-V at 1 mol/L, from three waters round each.", "ωB97M-V": 70.2, "PBE0-D3(BJ)": 67.8, "r²SCAN-D4": 61.3, "LC-ωPBE-D3(BJ)": 79.5, "ωB97M-V in C-PCM": 63.2}, {"member": "HF₂⁻ with NH₄⁺", "note": "Associative. Its zero leaves out the coming together of HF₂⁻ and NH₄⁺ from a dilute bath, whose free energy is +11 kJ/mol by ωB97M-V at 1 mol/L, from three waters round each.", "ωB97M-V": 55.7, "PBE0-D3(BJ)": 59.9, "r²SCAN-D4": 53.1, "LC-ωPBE-D3(BJ)": 57.6, "ωB97M-V in C-PCM": 61.0}, {"member": "HF with HCl", "note": "Associative. Its zero leaves out the coming together of Cl⁻, H₃O⁺ and HF from a dilute bath, whose free energy is +45 kJ/mol by ωB97M-V at 1 mol/L, from three waters round each.", "ωB97M-V": 42.3, "PBE0-D3(BJ)": 47.1, "r²SCAN-D4": 41.0, "LC-ωPBE-D3(BJ)": 48.5, "ωB97M-V in C-PCM": 42.8}, {"member": "HF with H₃PO₄", "note": "Associative. Its zero leaves out the coming together of HF and H₃PO₄ from a dilute bath, whose free energy is +3 kJ/mol by ωB97M-V at 1 mol/L, from three waters round each.", "ωB97M-V": 66.2, "PBE0-D3(BJ)": 59.3, "r²SCAN-D4": 53.0, "LC-ωPBE-D3(BJ)": 67.5, "ωB97M-V in C-PCM": 72.6}, {"member": "H₃PO₄", "note": "Associative.", "ωB97M-V": 85.0, "PBE0-D3(BJ)": 81.5, "r²SCAN-D4": 75.1, "LC-ωPBE-D3(BJ)": 84.0, "ωB97M-V in C-PCM": 89.0}, {"member": "H₂PO₄⁻", "note": "Associative.", "ωB97M-V": 81.9, "PBE0-D3(BJ)": 86.5, "r²SCAN-D4": 83.8, "LC-ωPBE-D3(BJ)": 79.1, "ωB97M-V in C-PCM": 90.6}, {"member": "H₃PO₄ with H₃O⁺", "note": "Associative. Its zero leaves out the coming together of H₃PO₄ and H₃O⁺ from a dilute bath, whose free energy is +10 kJ/mol by ωB97M-V at 1 mol/L, from three waters round each.", "ωB97M-V": 84.3, "PBE0-D3(BJ)": 85.6, "r²SCAN-D4": 84.2, "LC-ωPBE-D3(BJ)": 87.4, "ωB97M-V in C-PCM": 90.2}, {"member": "water, helped by H₃PO₄", "note": "Direct.", "ωB97M-V": 85.7, "PBE0-D3(BJ)": 80.5, "r²SCAN-D4": 73.4, "LC-ωPBE-D3(BJ)": 84.2, "ωB97M-V in C-PCM": 89.5}, {"member": "water, helped by NH₃", "note": "Associative.", "ωB97M-V": 71.8, "PBE0-D3(BJ)": 70.5, "r²SCAN-D4": 71.5, "LC-ωPBE-D3(BJ)": 73.0, "ωB97M-V in C-PCM": 79.2}, {"member": "OH⁻ with N(CH₃)₄⁺", "note": "Associative. Its zero leaves out the coming together of C₄H₁₂N⁺ and OH⁻ from a dilute bath, whose free energy is +6 kJ/mol by ωB97M-V at 1 mol/L, from three waters round each.", "ωB97M-V": 64.9, "PBE0-D3(BJ)": 76.9, "r²SCAN-D4": 74.1, "LC-ωPBE-D3(BJ)": 71.2, "ωB97M-V in C-PCM": 67.4}, {"member": "HO₂⁻, keeping its O–O bond", "note": "Associative.", "ωB97M-V": 69.9, "PBE0-D3(BJ)": 75.8, "r²SCAN-D4": 70.7, "LC-ωPBE-D3(BJ)": 73.5, "ωB97M-V in C-PCM": 73.1}]}, {"quantity": "the path's highest free energy above the separate reactants at 25 °C, in kJ/mol", "methods_and_checks": ["Each cluster is a free molecule, whose name gives the bond that breaks after a dash, or as atoms 1 and 2 of its SMILES, and one step's rate isn't a film's etch rate. The functionals' values are def2-TZVPD single points by PySCF 2.15.1, in SMD water unless another continuum is named, on B3LYP-D4's structures, which a learned potential proposed, and with B3LYP-D4's vibrations. Any CCSD(T) is Psi4 1.11's DLPNO, with MP2's correction to the basis limit and ωB97M-V's solvation. The separate reactants are the cluster alone, and the etchant with its waters, each at 1 mol/L but for water, which is pure. Every method's barrier is along the path whose top is the lowest found by ωB97M-V, though it may start from a minimum beside that path, and every method's highest free energy is on that same path, which needn't be the lowest by the other methods. These calculations missed their check against measurements. ωB97M-V's barriers are 13 kJ/mol (17%) off on average for molecules in water, and order 49 of 53 clearly different pairs rightly, but its differences are about as far off as the measured ones are large. Against films' etch rates it's 27 kJ/mol (30%) off for Si, Ge and their compounds, and 44 (54%) too low for metals' oxides. It orders only 24 of 35 clear pairs of films rightly, and wrongly makes nitride faster than silica in dilute HF, and Ge slower than Si in H₂O₂.", {"for": ["OH⁻", "H₃O⁺ (hydrolysis)", "water, helped by H₃PO₄", "water, helped by NH₃", "OH⁻ with N(CH₃)₄⁺"], "about": "Water's own path also runs in such a bath, so a barrier above water's doesn't mean that this etchant slows the step."}, {"for": ["H₃O⁺ (hydrolysis)"], "about": "H₃O⁺ has to stay beside the bond, and one of its own few waters attacks, so its barrier is probably higher than in a bath. "}, {"for": ["two HF", "HF with H₃O⁺", "F⁻ with NH₄⁺", "HF₂⁻ with NH₄⁺", "HF with HCl", "HF with H₃PO₄", "H₃PO₄ with H₃O⁺", "OH⁻ with N(CH₃)₄⁺"], "about": "The etchant's parts start together, and the cost of bringing them together from a dilute bath is left out."}], "members": [{"member": "water", "ωB97M-V": 101.6, "PBE0-D3(BJ)": 97.1, "r²SCAN-D4": 89.5, "LC-ωPBE-D3(BJ)": 102.0, "ωB97M-V in C-PCM": 106.7}, {"member": "OH⁻", "ωB97M-V": 37.9, "PBE0-D3(BJ)": 40.0, "r²SCAN-D4": 32.5, "LC-ωPBE-D3(BJ)": 43.1, "ωB97M-V in C-PCM": 35.5}, {"member": "H₃O⁺ (hydrolysis)", "PBE0-D3(BJ)": 100.1, "r²SCAN-D4": 97.1, "LC-ωPBE-D3(BJ)": 102.7, "ωB97M-V in C-PCM": 98.8}, {"member": "HF", "ωB97M-V": 75.2, "PBE0-D3(BJ)": 71.7, "r²SCAN-D4": 64.4, "LC-ωPBE-D3(BJ)": 76.5, "ωB97M-V in C-PCM": 79.9}, {"member": "F⁻", "ωB97M-V": 59.8, "PBE0-D3(BJ)": 63.8, "r²SCAN-D4": 53.6, "LC-ωPBE-D3(BJ)": 70.6, "ωB97M-V in C-PCM": 57.0}, {"member": "HF₂⁻", "ωB97M-V": 54.7, "PBE0-D3(BJ)": 54.2, "r²SCAN-D4": 43.1, "LC-ωPBE-D3(BJ)": 63.8, "ωB97M-V in C-PCM": 52.1}, {"member": "two HF", "ωB97M-V": 66.7, "PBE0-D3(BJ)": 68.7, "r²SCAN-D4": 62.9, "LC-ωPBE-D3(BJ)": 70.1, "ωB97M-V in C-PCM": 72.1}, {"member": "H₂F₃⁻", "ωB97M-V": 61.1, "PBE0-D3(BJ)": 61.3, "r²SCAN-D4": 49.5, "LC-ωPBE-D3(BJ)": 67.1, "ωB97M-V in C-PCM": 68.1}, {"member": "HF with H₃O⁺", "ωB97M-V": 53.9, "PBE0-D3(BJ)": 57.3, "r²SCAN-D4": 52.4, "LC-ωPBE-D3(BJ)": 60.6, "ωB97M-V in C-PCM": 49.2}, {"member": "F⁻ with NH₄⁺", "ωB97M-V": 70.2, "PBE0-D3(BJ)": 67.8, "r²SCAN-D4": 61.3, "LC-ωPBE-D3(BJ)": 79.5, "ωB97M-V in C-PCM": 63.2}, {"member": "HF₂⁻ with NH₄⁺", "ωB97M-V": 55.7, "PBE0-D3(BJ)": 53.5, "r²SCAN-D4": 43.6, "LC-ωPBE-D3(BJ)": 57.6, "ωB97M-V in C-PCM": 60.7}, {"member": "HF with HCl", "ωB97M-V": 42.3, "PBE0-D3(BJ)": 47.1, "r²SCAN-D4": 41.0, "LC-ωPBE-D3(BJ)": 48.5, "ωB97M-V in C-PCM": 42.8}, {"member": "HF with H₃PO₄", "ωB97M-V": 66.2, "PBE0-D3(BJ)": 59.3, "r²SCAN-D4": 53.0, "LC-ωPBE-D3(BJ)": 67.5, "ωB97M-V in C-PCM": 72.6}, {"member": "H₃PO₄", "ωB97M-V": 85.0, "PBE0-D3(BJ)": 81.5, "r²SCAN-D4": 75.1, "LC-ωPBE-D3(BJ)": 84.0, "ωB97M-V in C-PCM": 89.0}, {"member": "H₂PO₄⁻", "ωB97M-V": 70.1, "PBE0-D3(BJ)": 65.8, "r²SCAN-D4": 59.8, "LC-ωPBE-D3(BJ)": 67.2, "ωB97M-V in C-PCM": 68.6}, {"member": "H₃PO₄ with H₃O⁺", "ωB97M-V": 84.3, "PBE0-D3(BJ)": 85.6, "r²SCAN-D4": 84.2, "LC-ωPBE-D3(BJ)": 87.4, "ωB97M-V in C-PCM": 90.2}, {"member": "water, helped by H₃PO₄", "ωB97M-V": 85.7, "PBE0-D3(BJ)": 80.5, "r²SCAN-D4": 73.4, "LC-ωPBE-D3(BJ)": 84.2, "ωB97M-V in C-PCM": 89.5}, {"member": "water, helped by NH₃", "ωB97M-V": 71.8, "PBE0-D3(BJ)": 69.9, "r²SCAN-D4": 64.4, "LC-ωPBE-D3(BJ)": 73.0, "ωB97M-V in C-PCM": 79.2}, {"member": "OH⁻ with N(CH₃)₄⁺", "ωB97M-V": 32.9, "PBE0-D3(BJ)": 40.0, "r²SCAN-D4": 36.1, "LC-ωPBE-D3(BJ)": 41.1, "ωB97M-V in C-PCM": 24.7}, {"member": "HO₂⁻, keeping its O–O bond", "ωB97M-V": 63.8, "PBE0-D3(BJ)": 62.8, "r²SCAN-D4": 53.7, "LC-ωPBE-D3(BJ)": 72.9, "ωB97M-V in C-PCM": 59.0}]}, {"quantity": "the free energy of the whole reaction with the neutral reagent, between separate molecules with no explicit water at 25 °C, in kJ/mol", "methods_and_checks": ["Each cluster is a free molecule, whose name gives the bond that breaks after a dash, or as atoms 1 and 2 of its SMILES, and one step's rate isn't a film's etch rate. The functionals' values are def2-TZVPD single points by PySCF 2.15.1, in SMD water unless another continuum is named, on B3LYP-D4's structures, which a learned potential proposed, and with B3LYP-D4's vibrations. Any CCSD(T) is Psi4 1.11's DLPNO, with MP2's correction to the basis limit and ωB97M-V's solvation. The separate reactants are the cluster alone, and the etchant with its waters, each at 1 mol/L but for water, which is pure.", "Against eight measured equilibria, ωB97M-V's net reactions are 28 kJ/mol (109%) too favourable for the four in which HF replaces a borate's OH, and 6 (47%) off on average for the rest.", {"for": ["HF"], "about": "Against the NBS tables (Wagman et al., J. Phys. Chem. Ref. Data 11, Suppl. 2, 1982), ωB97M-V in SMD hydrates a lone HF 14 kJ/mol (43%) too weakly, and a water 4 kJ/mol (16%) too strongly, which by itself makes the side with HF too high."}], "members": [{"member": "water", "ωB97M-V": 4.4, "PBE0-D3(BJ)": 4.9, "r²SCAN-D4": 3.5, "LC-ωPBE-D3(BJ)": 5.9, "CCSD(T)": 5.7, "ωB97M-V in C-PCM": 6.7}, {"member": "HF", "ωB97M-V": -35.1, "PBE0-D3(BJ)": -32.9, "r²SCAN-D4": -37.4, "LC-ωPBE-D3(BJ)": -32.6, "CCSD(T)": -33.5, "ωB97M-V in C-PCM": -30.2}, {"member": "H₃PO₄", "ωB97M-V": 4.6, "PBE0-D3(BJ)": 4.4, "r²SCAN-D4": 5.0, "LC-ωPBE-D3(BJ)": 4.0, "CCSD(T)": 4.7, "ωB97M-V in C-PCM": 4.9}], "agreement": {"margin": 4.0, "all methods": {"on_each_member's_sign": {"agree": 1, "disagree": 0, "too_close_to_tell": 2}, "on_each_pair's_order": {"agree": 2, "disagree": 0, "too_close_to_tell": 1}}, "PBE0-D3(BJ) against ωB97M-V": {"on_each_member's_sign": {"agree": 3, "disagree": 0}, "on_each_pair's_order": {"agree": 2, "disagree": 0, "too_close_to_tell": 1}, "mean_difference": 0.833, "mean_absolute_difference_as_percent_of_the_mean_size": 6.6, "mean_absolute_difference_in_changes_between_members_as_percent_of_their_mean_size": 6.0}, "r²SCAN-D4 against ωB97M-V": {"on_each_member's_sign": {"agree": 2, "disagree": 0, "too_close_to_tell": 1}, "on_each_pair's_order": {"agree": 2, "disagree": 0, "too_close_to_tell": 1}, "mean_difference": -0.933, "mean_absolute_difference_as_percent_of_the_mean_size": 8.2, "mean_absolute_difference_in_changes_between_members_as_percent_of_their_mean_size": 6.8}, "LC-ωPBE-D3(BJ) against ωB97M-V": {"on_each_member's_sign": {"agree": 2, "disagree": 0, "too_close_to_tell": 1}, "on_each_pair's_order": {"agree": 2, "disagree": 0, "too_close_to_tell": 1}, "mean_difference": 1.13, "mean_absolute_difference_as_percent_of_the_mean_size": 10.4, "mean_absolute_difference_in_changes_between_members_as_percent_of_their_mean_size": 7.8}, "CCSD(T) against ωB97M-V": {"on_each_member's_sign": {"agree": 3, "disagree": 0}, "on_each_pair's_order": {"agree": 2, "disagree": 0, "too_close_to_tell": 1}, "mean_difference": 1.0, "mean_absolute_difference_as_percent_of_the_mean_size": 6.8, "mean_absolute_difference_in_changes_between_members_as_percent_of_their_mean_size": 3.8}, "ωB97M-V in C-PCM against ωB97M-V": {"on_each_member's_sign": {"agree": 3, "disagree": 0}, "on_each_pair's_order": {"agree": 2, "disagree": 0, "too_close_to_tell": 1}, "mean_difference": 2.5, "mean_absolute_difference_as_percent_of_the_mean_size": 17.0, "mean_absolute_difference_in_changes_between_members_as_percent_of_their_mean_size": 11.6}}}]}